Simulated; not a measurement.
{"formula": "Sc2Zn15Al2", "space_group": "R-3m", "property": "optical response and colour of a metal", "method": {"name": "r²SCAN", "program": "dft", "known_error": "In our tests on 21 metals, its reflectance near 633 nm missed the measured one by 4 percentage points in the median, but by 19 to 28 in copper, TiN and AuAl₂, and in an earlier test by 38 in VN."}, "notes": ["The spectrum is that of independent particles, without local fields or spin–orbit coupling. The free electrons' damping isn't calculated, but taken as 0.1 eV. The transitions between bands are smeared by 0.1 eV, and their lifetimes, which would smooth peaks and dips, are left out.", "A reflectance is a flat surface's at normal incidence, and the colour is that of its mirror reflection in daylight. They and ε are means over polarisations. The film is free-standing and has that mean ε, and the sunlight is AM1.5G. The sphere is far smaller than the wavelength, and a value for a range is a mean over photon energy.", "The lowest plasmon is taken as the first energy at which ε₁ rises through zero with an ε₂ under 2, or under 5 if that zero is sharp. The strongest peak of energy loss can lie far higher. Over 8 eV ε₁ often grazes zero, so the plasmon can be many eV wide, and another zero could have counted. Its energy hasn't been tested against measurement."], "values": {"unscreened_plasma_energy_of_free_electrons_eV": 4.15, "least_unscreened_plasma_energy_over_polarisations_eV": 3.89, "polarisation_of_plasmon_and_onset": "along c", "lowest_plasmon_eV": 12.99, "interband_onset_eV": null, "reflectance_percent": {"450 nm": 68, "550 nm": 62, "633 nm": 61, "650 nm": 61}, "permittivity_at_633_nm": {"ε1": 2.2, "ε2": 34}, "interband_ε2": {"0.5 eV": 55, "0.75 eV": 50, "1 eV": 45, "1.25 eV": 38, "1.5 eV": 40, "2 eV": 33, "3 eV": 26, "5 eV": 4.9}, "colour_CIELAB": {"L*": 83, "a*": 1, "b*": -5, "C*": 5}, "sunlight_absorbed_by_an_opaque_piece_percent": 36, "daylight_through_a_10_nm_film_percent": 12, "width_of_hyperbolic_range_eV": 0.0, "absorption_of_a_small_sphere_in_water_um2_per_um3": {"400 to 700 nm": 7.7, "700 to 1350 nm": 3.4}, "mean_interband_ε2_from_800_to_2500_nm": 44}, "structure": {"cell": {"a": 8.789, "c": 12.844}, "sites": [["Sc", "6c", 0, 0, 0.335], ["Zn", "9d", 0.5, 0, 0.5], ["Zn", "18f", 0.306, 0, 0], ["Zn", "18h", 0.1609, 0.8391, 0.4866], ["Al", "6c", 0, 0, 0.1012]], "relaxed_in": "r²SCAN", "starting_structure": "a calculated one from the Alexandria database"}, "ground_state": {"method": "r²SCAN", "program": "dft", "energy_above_hull_meV_per_atom": 8, "magnetic_order": "none"}, "notes_on_the_results": {"notes": ["The free electrons' plasma energy is 4.15 eV (3.9 across c and 4.6 along c). The plasmon is given for light polarised along c, where the crystal conducts best. That polarisation's ε₁ first rises through zero at 1.07 eV, but with an ε₂ of 31 that is too damped to count as a plasmon. The lowest zero that is sharp, or has little loss, is the plasmon at 12.99 eV.", "For light polarised along c, the ε₂ of the transitions between bands is already over 1 at 0.3 eV, the lowest energy that is looked at, so no onset is given. A clear window, in which it stays under 1 just above the plasmon, is looked for only where the plasmon lies under 5 eV.", "At 633 nm, by axis, ε is −0.94 + 32i across c and 8.4 + 37i along c.", "The absorption of a small sphere of it in water has no strong, clear peak between 0.5 and 5 eV, but rises to 47 μm² per μm³ by 5 eV. The sphere's plasmon needs ε₁ near −3.5 and a small ε₂.", "From 1.49 eV to 2.01 eV, ε₁ is negative for one polarisation and positive for another, and that is the widest of several such stretches. But to count as hyperbolic it has to be larger in size than ε₂ in both, and no such range is 0.05 eV wide. Within that stretch it comes nearest at 1.72 eV, where ε is −2.1 + 37i across c and 12 + 35i along c."]}, "run_times": {"this_property": ["r²SCAN single point with independent-particle optics (19 atoms, 200 k-points, 202 bands, k·p interpolation between the k-points): 2.9 min on 4 vCPUs (AMD EPYC)."]}}